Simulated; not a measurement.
{"formula": "Ra4LuMn3O12", "space_group": "R-3m", "property": "relaxed structure and formation energy", "method": {"name": "r²SCAN+U (U = 1.7 eV on Mn)", "program": "dft", "known_error": "On oxides and halides with a U in our tests, it missed measured formation enthalpies by 0.03 eV per atom and volumes by 1% on average."}, "notes": ["DFT took every step of the relaxation. No distortion of lower symmetry was looked for, except any that an order of spins or orbitals brings, so the crystal may be unstable against one.", "The values with spin–orbit coupling rest on a further run, with no atom moved and the spins started along c. All the others leave it out.", "The hull is built from a list of measured and predicted phases of these elements, in the same method. Most of those were relaxed by a learned potential and then loosely by DFT, which in a few left the potential's cell as it was.", "The energies of the metals with a U, and of O₂, F₂ and Cl₂, each have a shift that is fitted to measured formation enthalpies.", "The states at the Fermi level are averaged over about 0.1 eV.", "A label such as Ra1 counts that element's sites, in the structure's order.", "The formation energy is relative to bcc Ra, hcp Lu (ferromagnetic in r²SCAN, unlike the real metal; the moments lower that metal by about 25 meV per Lu atom), Mn's fitted energy and O₂'s fitted energy.", "Our list of phases has no other structure of this formula, so none was compared.", "Nearly all the compounds of Ra from which the hull is built are copies of like elements' compounds, so a missing competing phase is likelier than usual.", "Radium has no stable isotope, so this crystal is radioactive.", "r²SCAN+U can choose the wrong magnetic order, or give one to a crystal that really has none."], "caution": "Some of these results are doubtful; see the notes after them.", "structure": {"cell": {"a": 5.883, "c": 28.521}, "sites": [["Ra", "6c", 0, 0, 0.1297], ["Ra", "6c", 0, 0, 0.2852], ["Lu", "3a", 0, 0, 0], ["Mn", "3b", 0, 0, 0.5], ["Mn", "6c", 0, 0, 0.4101], ["O", "18h", 0.1427, 0.8573, 0.4573], ["O", "18h", 0.1563, 0.8437, 0.6232]], "relaxed_in": "r²SCAN+U (U = 1.7 eV on Mn)", "before_relaxation": {"source": "a guess, made by putting other elements into another crystal's structure, with its cell estimated from like compounds, by learned potentials and a fit to DFT's volumes", "space_group": "R-3m", "cell": {"a": 5.871, "c": 28.675}, "sites": [["Ra", "6c", 0, 0, 0.1298], ["Ra", "6c", 0, 0, 0.2841], ["Lu", "3a", 0, 0, 0], ["Mn", "3b", 0, 0, 0.5], ["Mn", "6c", 0, 0, 0.41], ["O", "18h", 0.1457, 0.8543, 0.458], ["O", "18h", 0.1569, 0.8431, 0.6229]]}}, "values": {"formation_energy_eV_per_atom": -2.651, "energy_above_hull_meV_per_atom": 1, "band_gap_eV": 0.0, "states_at_fermi_level_per_eV_per_atom": 0.5, "unenhanced_sommerfeld_coefficient_mJ_per_K2_per_mol_of_atoms": 1.18, "density_g_per_cm3": 8.37, "volume_Å3_per_atom": 14.25, "magnetic_order": "ferromagnetic", "kind_of_order_is_decided_in_this_method": false, "net_moment_μB_per_formula_unit": 8.01, "formation_energy_with_spin_orbit_eV_per_atom": -2.651, "band_gap_with_spin_orbit_eV": 0.0, "states_at_fermi_level_with_spin_orbit_per_eV_per_atom": 0.46, "dimensions_of_bonding": 3, "is_polar": false, "nearest_neighbours_Å": {"Mn–O": 1.86, "Lu–O": 2.19, "Ra–O": 2.91}, "neighbours": {"Ra1 and Ra2": "12 O at 2.91 to 3.06 Å", "Lu": "6 O at 2.19 Å [LuO₆ octahedron]", "Mn1 and Mn2": "6 O at 1.86 to 1.98 Å [MnO₆ octahedron, angles 79 to 97°]", "O1": "2 Mn at 1.90 and 1.98 Å (83° apart) and 4 Ra (1 at 2.91, 2 at 2.96 and 1 at 2.99 Å)", "O2": "1 Mn at 1.86 Å, 1 Lu at 2.19 Å and 4 Ra (2 at 2.95, 1 at 3.05 and 1 at 3.06 Å)"}, "shortest_distances_of_other_pairs_Å": {"Mn–Mn": 2.56, "Ra–Mn": 3.49, "Ra–Lu": 3.66, "Ra–Ra": 4.0}, "lowest_mixture_of_other_formulas": [{"formula": "RaMnO3", "space_group": "P6_3/mmc", "share_of_atoms": 0.75, "formation_energy_eV_per_atom": -2.487, "structure_is_by_analogy": true}, {"formula": "Ra3Lu4O9", "space_group": "R-3", "share_of_atoms": 0.133, "formation_energy_eV_per_atom": -3.507, "structure_is_by_analogy": true}, {"formula": "RaO2", "space_group": "I4/mmm", "share_of_atoms": 0.075, "formation_energy_eV_per_atom": -2.065, "structure_is_by_analogy": true}, {"formula": "Lu2O3", "space_group": "Ia-3", "share_of_atoms": 0.042, "formation_energy_eV_per_atom": -3.949, "structure_is_from": "the Materials Project"}], "energy_above_that_mixture_meV_per_atom": 1}, "notes_on_the_results": {"notes": ["Through its 12 O, Ra1 shares faces with 7 Ra, 1 Lu and 6 Mn, and corners with 9 Ra and 3 Mn. Through its 12 O, Ra2 shares faces with 7 Ra, 3 Lu and 4 Mn, and corners with 9 Ra and 3 Mn. Through its 6 O, Lu shares faces with 8 Ra, and corners with 6 Mn. Through its 6 O, Mn1 shares faces with 6 Ra and 2 Mn, and corners with 6 Ra. Through its 6 O, Mn2 shares faces with 7 Ra and 1 Mn, and corners with 3 Ra and 3 Lu.", "The relaxed crystal is itself among the listed phases, one built by analogy with a form of Ba₄CeMn₃O₁₂.", "The magnetic order is undecided, since the lowest states are too close to rank with confidence.", "Occupations of the d shells' natural orbitals, out of 1 for each spin, with U = 1.7 eV on Mn: Mn1, majority 0.99, 0.98 × 2, 0.50 × 2 and minority 0.34 × 2, 0.15, 0.13 × 2; Mn2, majority 0.98 × 2, 0.96, 0.50 × 2 and minority 0.33 × 2, 0.15, 0.14 × 2.", "The electrons with a U may settle in several states, and this is the lowest that a search found in this cell.", "Its Fermi level lies about 0.2 eV below a gap of about 2.4 eV, with 1 hole between them for every 20 atoms. A functional without exact exchange, or a high symmetry, can spread out a carrier that the real crystal traps.", "The crystal comes out as a metal with its U, which suits insulators: a U favours moments, and an order of charges or orbitals that would open a gap can be missed."]}, "run_times": {"relaxation_and_ground_state": ["r²SCAN+U single point, 14 runs (20 atoms): from 48 s (108 k-points, light settings) to 3.9 min (32 k-points, spin-polarised) on 4 vCPUs (Intel Xeon), summing to 25 min.", "r²SCAN+U single point, 28 runs (spin-polarised): from 23 s (20 atoms, 128 k-points, light settings) to 14 min (80 atoms, 64 k-points, light settings) on 16 vCPUs, summing to 58 min.", "r²SCAN+U search for the lowest filling of the orbitals, 2 runs (20 atoms, 16 k-points, spin-polarised, light settings): 38 to 94 s each on 4 vCPUs (Intel Xeon).", "r²SCAN+U relaxation, 4 runs (spin-polarised): from 3.5 min (20 atoms, 196 k-points, 7 steps) to 17 min (40 atoms, 80 k-points, 8 steps) on 16 vCPUs (Intel Xeon), summing to 41 min.", "r²SCAN+U single point with band energies, 2 runs (20 atoms, 392 k-points, spin-polarised): 77 s (bands at 3 k-points) and 2.1 min (bands at 98 k-points) on 16 vCPUs (Intel Xeon).", "r²SCAN+U single point with density of states (20 atoms, 64 k-points, 512-point k-mesh for the density of states, spin-polarised): 17 s on 16 vCPUs (AMD EPYC).", "r²SCAN+U+SOC single point with density of states (20 atoms, 64 k-points, 512-point k-mesh for the density of states): 6.0 min on 16 vCPUs (Intel Xeon).", "Together these used 31 vCPU-hours."]}}